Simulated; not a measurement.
{"formula": "Cs2AcNp2O7", "space_group": "P2_1", "property": "Bader charges", "method": {"name": "r²SCAN+U (U = 1 eV on Np), with Bader's analysis of the density", "program": "our DFT code", "known_error": "In our tests on over 100 crystals, our DFT code's and VASP's mean charges of an element differed by 0.01 e in the median, and by about 0.3 e at most, in perchlorates, where our DFT code's match a calculation with all the electrons."}, "notes": ["Sites are numbered by element in the order of the structure's list, and are given only where an element's atoms differ by 0.05 e or more.", "A Bader charge is not an oxidation state: in a salt it's usually smaller, and in an alloy it also counts how the atoms share the space.", "Our own script averages the atoms' charges, and gives any maximum of the density on a bond between two like atoms of a non-metal or metalloid to those atoms.", "The values leave out spin–orbit coupling.", "The remaining notes are on the crystal's structure and ground state.", "The ground state's moments on neptunium are the spins alone, without the orbital moments that spin–orbit coupling brings. The real moments on neptunium, and their order, may be quite different, or they may vanish.", "With spin–orbit coupling a gap in r²SCAN+U is usually too narrow, so it needn't be nearer the real one than the gap without.", "r²SCAN+U can choose the wrong magnetic order, or give one to a crystal that really has none.", "With a U, an order of the f orbitals can distort a crystal far more than it really does."], "caution": "The crystal's structure or ground state is in some doubt; see the notes after the results.", "structure": {"cell": {"a": 6.176, "b": 6.199, "c": 12.462, "beta": 104.2}, "sites": [["Cs", "2a", 0.0426, 0, 0.1104], ["Cs", "2a", 0.4377, 0.0007, 0.8909], ["Ac", "2a", 0.2606, 0.9659, 0.5003], ["Np", "2a", 0.1523, 0.5012, 0.3231], ["Np", "2a", 0.3432, 0.4998, 0.6877], ["O", "2a", 0.0314, 0.3094, 0.6769], ["O", "2a", 0.1025, 0.4929, 0.1626], ["O", "2a", 0.1456, 0.8094, 0.6762], ["O", "2a", 0.1708, 0.5227, 0.4925], ["O", "2a", 0.4051, 0.2275, 0.3705], ["O", "2a", 0.4572, 0.7227, 0.3698], ["O", "2a", 0.4607, 0.496, 0.8558]], "relaxed_in": "r²SCAN+U (U = 1 eV on Np)", "starting_structure": "a calculated one from the Alexandria database"}, "values": {"mean_charges_e": {"Cs": 0.84, "Ac": 2.29, "Np": 2.55, "O": -1.29}, "charges_of_unlike_sites_e": {"Np1": 2.64, "Np2": 2.46, "O1": -1.32, "O2": -1.16, "O3": -1.31, "O4": -1.25, "O5": -1.36, "O6": -1.35, "O7": -1.31}, "mean_basin_volumes_Å3": {"Cs": 34.8, "Ac": 21.4, "Np": 16.2, "O": 15.4}}, "ground_state": {"method": "r²SCAN+U", "program": "our DFT code", "energy_above_hull_meV_per_atom": 27, "magnetic_order": "antiferromagnetic", "kind_of_order_is_decided_in_this_method": false}, "notes_on_the_results": {"notes": ["The remaining notes are on the crystal's structure and ground state.", "The crystal's relaxation began in space group I4/mmm with 12 atoms in the primitive cell, and didn't keep that symmetry.", "The magnetic order is undecided, since the lowest states are too close to rank with confidence.", "The gap depends on the order: in r²SCAN+U and on the same k-points, another state, with a net moment of 5.0 μB per formula unit, has a gap that is 0.08 eV narrower.", "Against the structure on which the magnetic orders were first compared, the lowest one's relaxation shifts atoms by up to 0.48 Å."]}, "run_times": {"this_property": ["Our DFT code, r²SCAN+U single point with Bader charges (48 atoms, 40 k-points, spin-polarised): 14 min on 16 vCPUs (Intel Xeon)."]}}